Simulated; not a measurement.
{"conductor": "Mo (bcc)", "boundary": "Σ3 (111)[1-10] symmetric tilt boundary", "disorientation_deg": 60, "series": ["The resistance of grain boundaries in Mo (bcc): symmetric tilt about [1-10]", "The resistance of grain boundaries in Mo (bcc): symmetric tilt about [11-2]", "The resistance of grain boundaries in Mo (bcc): twist on (111)", "The resistance of grain boundaries in Mo (bcc): the misorientation of the (111) twin, on other planes through [1-10]", "The resistance of the Σ3 (111)[1-10] symmetric tilt boundary in cubic conductors"], "method": "Landauer transmission at zero bias between two semi-infinite perfect crystals, from plane-wave PAW DFT in our DFT code, in r²SCAN, PBEsol and LAK (the meta-GGA of Lebeda, Aschebrock and Kümmel), all on one structure. The junction's potential comes from a slab of 53 atoms, with about 15 Å or more of each crystal, k-points that span 38 Å or more, a Gaussian smearing of 0.1 eV and no search for lower electronic states. The program then solved that slab again with Fermi–Dirac occupations at 300 K, on k-points that it chose for an error of 1% in the resistance (1201 inequivalent ones in r²SCAN, where the table of runs counts the first run's). Each crystal's potential comes from a bulk run of its own. The plane waves fade out smoothly around 450 eV in r²SCAN, 300 eV in PBEsol and 570 eV in LAK. The conductance per area, G, is averaged over the electrons' energies at 300 K, with the atoms at rest, and is summed over 1,401 inequivalent k-points in r²SCAN, which the program refined. With G₁ and G₂ the perfect crystals' ballistic conductances, the specific resistance is 1/G − (1/G₁ + 1/G₂)/2, a formula that takes the arriving electrons' directions to be randomised. 1 fΩ m² is 10⁻¹⁵ Ω m².", "structure_found_by": "The clean boundary is flat, ordered and at 0 K. 2,861 trials on interatomic potentials, ranked by the learned potential PET-MAD, proposed its forms. r²SCAN relaxed the best in a periodic bicrystal, whose boundaries are about 14 Å apart, and this is the lowest that ended soundly, or the simplest that ties with it. It was then set between two perfect crystals at r²SCAN's lattice, which were held at the offset of that bicrystal's grains, and r²SCAN relaxed the 19 Å between them again, in a slab with about 7 Å or more of each.", "tests": "On 15 ordered grain boundaries in 11 conductors, 25 Å of each crystal in the slab changed the resistance by at most 0.5%. Relaxing a region about 10 Å thicker around each of those boundaries changed its resistance by at most 2%. As a second code, SIESTA with TBtrans repeated 200 of our smaller ordered boundaries in PBEsol, on the same structures and by the same formula. Of those, 95 had a guest, and 183 were drawn at random. It gave no result on 2 more. Our DFT code's whole resistance differed from SIESTA's by a median 1.3%, and by at most 20%.", "lab_check": "This method missed its lab check. As a share of what measured polycrystals show for each boundary crossed, which is itself uncertain by up to twofold, the median resistance of clean coincidence boundaries was about 90% in Al, 20% in Cu and 20% in Ni. Against less certain measurements it was about 50% in Au and 80% in Mo. Aluminium's coherent twin resisted 9 times as much as in its one measurement, in each of two programs. Earlier studies by this method missed too, as real boundaries in bulk metals resisted more than the calculated ones.", "results": {"r²SCAN": {"specific_resistance_fOhm_m2": 0.785, "conductance_per_fOhm_m2": 0.6212, "perfect_crystal's_ballistic_conductance_per_fOhm_m2": 1.21, "percent_of_channels_reflected": 48.7, "program's_estimate_of_the_k_sum's_error_in_the_conductance_percent": 0.6}, "PBEsol": {"specific_resistance_fOhm_m2": 0.77, "conductance_per_fOhm_m2": 0.6368, "perfect_crystal's_ballistic_conductance_per_fOhm_m2": 1.25, "percent_of_channels_reflected": 49.0, "program's_estimate_of_the_k_sum's_error_in_the_conductance_percent": 0.7}, "LAK": {"specific_resistance_fOhm_m2": 0.804, "conductance_per_fOhm_m2": 0.6009, "perfect_crystal's_ballistic_conductance_per_fOhm_m2": 1.16, "percent_of_channels_reflected": 48.3, "program's_estimate_of_the_k_sum's_error_in_the_conductance_percent": 0.7}}, "range_across_methods_as_percent_of_their_mean": 4.4, "resistivity_that_one_such_boundary_across_a_line_every_10_nm_would_add_uOhm_cm": {"r²SCAN": 7.85, "PBEsol": 7.7, "LAK": 8.04}, "copper_calculated_likewise": {"boundary": "Σ5 (210)[001] symmetric tilt boundary", "specific_resistance_fOhm_m2": {"r²SCAN": 0.142, "PBEsol": 0.14, "LAK": 0.146}, "this_boundary's_over_that": {"r²SCAN": 5.5, "PBEsol": 5.5, "LAK": 5.5}}, "the_boundary": {"about": "In r²SCAN, for the clean boundary in the periodic bicrystal. A bond joins atoms within 3.8 Å. An atom is disturbed if its neighbours lie, as a root mean square, over a tenth of the shortest bond from their places in either grain.", "lattice_constants_A": [3.151, 3.151, 3.151], "energy_J_m2": 2.026, "excess_volume_A3_per_A2": 0.26, "repeat's_area_A2": 17.2, "the_boundary's_plane_is": "no mirror or glide plane", "disturbed_atoms_per_nm2": 29.1, "net_bonds_missing_per_nm2": 23.3, "shortest_distances_A": {"bicrystal": {"Mo–Mo": 2.44}, "bulk": {"Mo–Mo": 2.73}}}, "its_electrons": {"method": "r²SCAN", "percent_reflected_at_0.15_eV_below_the_Fermi_level_at_it_and_0.15_eV_above": [46, 49, 52], "least_and_most_Bader_charge_e": {"between_the_crystals": {"Mo": [-0.2, 0.12]}, "in_the_lower_crystal": {"Mo": 0.01}}}, "structure": {"repeat_in_the_plane_A": [[4.4559, 0.0, 0.0], [2.2279, 3.8589, 0.0]], "lower_crystal": {"fills_the_heights_below_A": 4.23, "vectors_A": [[2.2279, -3.8589, 0.0], [4.4559, 0.0, 0.0], [2.2279, -1.2863, 0.9096]], "atoms_A": [["Mo", 1.057, 0.78, 6.503]]}, "atoms_between_A": [["Mo", 5.512, 3.353, 4.691], ["Mo", 3.285, 2.065, 5.586], ["Mo", 1.057, 0.779, 6.501], ["Mo", 5.513, 3.35, 7.402], ["Mo", 3.285, 2.065, 8.332], ["Mo", 1.057, 0.777, 9.233], ["Mo", 5.516, 3.342, 10.13], ["Mo", 3.287, 2.061, 11.059], ["Mo", 1.064, 0.764, 12.001], ["Mo", 5.517, 3.341, 12.698], ["Mo", 3.341, 1.929, 13.912], ["Mo", 5.622, 3.09, 15.123], ["Mo", 1.165, 0.523, 15.822], ["Mo", 3.397, 1.797, 16.763], ["Mo", 5.622, 3.088, 17.692], ["Mo", 1.17, 0.508, 18.589], ["Mo", 3.398, 1.794, 19.49], ["Mo", 5.626, 3.081, 20.42], ["Mo", 1.17, 0.507, 21.321], ["Mo", 3.398, 1.794, 22.236], ["Mo", 5.627, 3.078, 23.131]], "upper_crystal": {"fills_the_heights_above_A": 23.593, "vectors_A": [[-2.2279, 3.8589, 0.0], [-4.4559, 0.0, 0.0], [-2.2279, 1.2863, 0.9096]], "atoms_A": [["Mo", 5.627, 3.079, 20.409]]}}, "run_times": ["r²SCAN relaxation between two leads, in our DFT code (37 atoms): 53 s on 16 vCPUs (AMD EPYC).", "r²SCAN transmission in our DFT code (53 atoms): 811 s on 32 vCPUs (AMD EPYC).", "r²SCAN transmission in our DFT code (53 atoms): 273 s on one H200.", "PBEsol transmission in our DFT code (53 atoms): 5,633 s on 32 vCPUs (AMD EPYC).", "LAK transmission in our DFT code (53 atoms): 21,460 s on 32 vCPUs (AMD EPYC)."]}